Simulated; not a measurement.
{"series": "Loss of NH3 from M(OMe)4(NH3) as a neutral molecule, in the gas", "what_changes": "the central atom, M", "about": "These values are gathered from the members' own records, and the series may have further members that aren't given here. A pair of members is compared in the methods that have both. The methods disagree on it if two put it in opposite orders, each by more than any stated margin, and it's otherwise too close to tell if one is within that margin. Signs are counted likewise. A percentage is null where the mean size is within the margin. Agreement between methods doesn't show that they're right.", "quantities": [{"quantity": "the reaction's enthalpy at 298 K, in kJ/mol", "methods_and_checks": ["Single points, in Gaussian bases, on PBE0-D3(BJ) structures, with shared vibrational and spin–orbit terms. CCSD(T) is in a triple-zeta basis, with MP2's correction to quadruple zeta. A member may never have been made. The check that follows covers only the members that are marked as within it. On 25 measured binding enthalpies of neutral ligands (mostly CO on transition metals, and amines and ethers on group 13), ωB97M-V is off by a mean of 13 kJ/mol (12%), and misses the marks that were set beforehand."], "members": [{"member": "Ti(OMe)4(NH3)", "ωB97M-V": 42.9, "PBE0-D3(BJ)": 39.0, "r²SCAN-D4": 42.3, "ωB97M(2)": 44.0, "CCSD(T)": 49.6}, {"member": "Zr(OMe)4(NH3)", "ωB97M-V": 53.1, "PBE0-D3(BJ)": 49.8, "r²SCAN-D4": 53.3, "ωB97M(2)": 52.7, "CCSD(T)": 53.6}, {"member": "Hf(OMe)4(NH3)", "ωB97M-V": 60.0, "PBE0-D3(BJ)": 55.9, "r²SCAN-D4": 59.6, "ωB97M(2)": 60.0, "CCSD(T)": 57.6}], "agreement": {"margin": 4.0, "all methods": {"on_each_member's_sign": {"agree": 3, "disagree": 0}, "on_each_pair's_order": {"agree": 1, "disagree": 0, "too_close_to_tell": 2}}, "PBE0-D3(BJ) against ωB97M-V": {"on_each_member's_sign": {"agree": 3, "disagree": 0}, "on_each_pair's_order": {"agree": 3, "disagree": 0}, "mean_difference": -3.77, "mean_absolute_difference_as_percent_of_the_mean_size": 7.2, "mean_absolute_difference_in_changes_between_members_as_percent_of_their_mean_size": 4.7}, "r²SCAN-D4 against ωB97M-V": {"on_each_member's_sign": {"agree": 3, "disagree": 0}, "on_each_pair's_order": {"agree": 3, "disagree": 0}, "mean_difference": -0.267, "mean_absolute_difference_as_percent_of_the_mean_size": 0.8, "mean_absolute_difference_in_changes_between_members_as_percent_of_their_mean_size": 4.7}, "ωB97M(2) against ωB97M-V": {"on_each_member's_sign": {"agree": 3, "disagree": 0}, "on_each_pair's_order": {"agree": 3, "disagree": 0}, "mean_difference": 0.233, "mean_absolute_difference_as_percent_of_the_mean_size": 1.0, "mean_absolute_difference_in_changes_between_members_as_percent_of_their_mean_size": 8.8}, "CCSD(T) against ωB97M-V": {"on_each_member's_sign": {"agree": 3, "disagree": 0}, "on_each_pair's_order": {"agree": 1, "disagree": 0, "too_close_to_tell": 2}, "mean_difference": 1.6, "mean_absolute_difference_as_percent_of_the_mean_size": 6.2, "mean_absolute_difference_in_changes_between_members_as_percent_of_their_mean_size": 53.2}}}, {"quantity": "the length of the bond that breaks, in Å", "methods_and_checks": ["Relaxed in PBE0-D3(BJ), in the DFT code. On 33 measured gas-phase bond lengths, PBE0-D3(BJ) is off by a mean of 0.009 Å (0.5%), and passes the marks that were set beforehand."], "members": [{"member": "Ti(OMe)4(NH3)", "PBE0-D3(BJ)": 2.296}, {"member": "Zr(OMe)4(NH3)", "PBE0-D3(BJ)": 2.458}, {"member": "Hf(OMe)4(NH3)", "PBE0-D3(BJ)": 2.415}]}]}